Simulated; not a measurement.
{"formula": "In2PaTaO8", "space_group": "Cmmm", "property": "refractive index and optical absorption", "method": {"name": "r²SCAN by independent particles, moved to HSE06's gap, without excitons, local fields, phonons or spin–orbit coupling", "program": "dft", "known_error": "In our tests on 54 crystals with direct gaps over 1.2 eV, it missed the refractive index measured below the gap by 3% on average, while Abbe numbers were about a quarter too high, and absorption near the edge was often only half the measured."}, "notes": ["If p, d or f levels of Pa form a band edge, spin–orbit coupling mixes them, which can brighten a weak or forbidden transition, though not one that parity forbids, and can shrink the spread between polarisations. r²SCAN misplaces the f levels of Pa, so the transitions from or to them are unreliable.", "The onsets share the error of HSE06's gap. In our three tests on gaps that end in an empty f level, HSE06 without spin–orbit coupling lay 0 to 1.1 eV above the measured optical gap.", "Coordinates of k are in the reciprocal axes of the conventional cell.", "The remaining notes are on the crystal's structure and ground state.", "Few compounds of Pa have been made, so a missing competing phase is likelier than usual.", "Where empty 5f levels set the gap, that in r²SCAN can be far narrower than a hybrid functional's, and we haven't tested it against measurement.", "With spin–orbit coupling a gap in r²SCAN is usually too narrow, so it needn't be nearer the real one than the gap without."], "caution": "Some of these results are doubtful; see the notes after them.", "structure": {"cell": {"a": 6.843, "b": 6.956, "c": 6.666}, "sites": [["In", "4k", 0, 0, 0.2611], ["Pa", "2b", 0.5, 0, 0], ["Ta", "2c", 0.5, 0, 0.5], ["O", "4g", 0.1935, 0, 0], ["O", "4h", 0.2108, 0, 0.5], ["O", "8n", 0, 0.3139, 0.2711]], "relaxed_in": "r²SCAN", "starting_structure": "a calculated one from the Alexandria database"}, "values": {"refractive_index_at_long_wavelengths": 2.05, "electronic_permittivity": 4.22, "refractive_index_at_589_nm": 2.1, "refractive_index_at_589_nm_by_polarisation": {"along a": 2.14, "along b": 1.98, "along c": 2.18}, "birefringence_at_long_wavelengths": 0.186, "birefringence_at_589_nm": 0.201, "abbe_number": 32, "onset_of_direct_absorption_at_1_per_μm_eV": 4.71, "onset_above_band_gap_eV": 0.13, "onset_of_direct_absorption_at_10_per_μm_eV": 5.26, "direct_absorption_at_589_nm_per_μm": 0, "efficiency_of_an_ideal_solar_cell_0.5_μm_thick_by_direct_absorption_percent": 0.0}, "ground_state": {"method": "r²SCAN", "program": "dft", "energy_above_hull_meV_per_atom": 30, "magnetic_order": "none"}, "notes_on_the_results": {"notes": ["Every transition is moved up by 1.07 eV, which makes the least direct gap 4.59 eV, as in HSE06. That is also its band gap, to within 0.02 eV.", "The transition across r²SCAN's least direct gap, at a point near k = (0, 0.16, 0), is weak: its Kane energy 2|p|²/m is 0.01 eV, as a mean over polarisations (0.00 along a, 0.04 along b and 0.00 along c). The first transition at that point whose mean Kane energy is 1 eV or more lies 1.22 eV higher.", "Some polarisation reaches 1 per μm at 4.64 eV, and at 5.05 eV all of them do, a spread of 0.40 eV. By axis, it is first reached at 4.91 eV along a, 4.64 eV along b and 5.05 eV along c.", "Up to 12 eV, the mean ε₂, smoothed by 0.1 eV, has peaks of 7.4 at 7.0 eV, 3.8 at 10.2 eV and 4.3 at 11.5 eV.", "Spin–orbit coupling, which is left out, narrows the least direct gap by 0.12 eV, and may move the onsets by as much."]}, "run_times": {"this_property": ["HSE06 single point with band energies (12 atoms, 32 k-points, bands at 3 k-points): 29 s on 16 vCPUs (Intel Xeon).", "r²SCAN single point with independent-particle optics (12 atoms, 96 k-points, 48-point k-mesh for the optics, 103 bands, k·p interpolation between the k-points): 54 s on 4 vCPUs (Intel Xeon).", "r²SCAN single point with independent-particle optics (12 atoms, 96 k-points, 1 k-point for the optics, 38 empty bands): 19 s on 4 vCPUs (Intel Xeon).", "Together these used 13 vCPU-minutes."]}}